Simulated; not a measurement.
{"formula": "WMoS4", "space_group": "P-6m2", "property": "point defect", "of": {"defect": "Co on W's site"}, "method": {"name": "r²SCAN+rVV10 supercell at one k-point, searched from several starting structures in PBEsol, corrected for its size, and set against HSE06's band edges", "program": "VASP 6.6.1, with our DFT code for the band edges and the permittivity, and pydefect 0.10.1 for the correction", "known_error": "Twenty-nine levels of Ti to Cu, nearly all in tetrahedral semiconductors, were 0.2 eV from measured ones on average, but both in gaps of over 3.5 eV were 0.8 too high; formation energies were 0.5 eV off for Schottky and Frenkel pairs, nearly all in halides, and a like calculation of neutral oxygen vacancies was 0.8 eV off."}, "notes": ["Charges from +1 to −3 were calculated, in a supercell of 54 atoms whose images lie 9.5 Å apart. There, at one mean-value k-point, away from Γ, VASP relaxed 25 defect structures with PBEsol, and then, with r²SCAN+rVV10, the best at each charge that the defect held. A relaxation stops, often at its first step in the second functional, once it is predicted to gain under 4 meV more in the first or 8 meV in the second, and that gain is counted. One that runs out of steps may have up to 50 meV left. The size correction (after Kumagai and Oba) uses a static permittivity of 5.6 to 14.1 by axis."], "caution": "Some of these results are doubtful; see the notes after them.", "values": {"host_band_gap_eV": 1.37, "stable_charges": [0, -1, -2], "transition_levels": [{"charges": "0/-1", "above_valence_band_eV": 0.85, "below_conduction_band_eV": 0.52}, {"charges": "-1/-2", "above_valence_band_eV": 1.07, "below_conduction_band_eV": 0.3}], "formation_energy_with_fermi_level_at_valence_band_top_eV": {"+1": 2.63, "0": 2.59, "-1": 3.44, "-2": 4.51, "-3": 6.44}, "formation_energy_with_fermi_level_in_mid_gap_eV": 2.59, "growth_for_these_energies": {"favours_the_defect": "most", "chemical_potentials_from_elements_at_0_K_eV": {"Co": -1.51, "W": -2.75}, "in_equilibrium_with": ["solid MoS₂ from the Materials Project", "solid CoS₂ from the Materials Project"]}, "unpaired_electrons": {"0": 3, "-1": 4, "-2": 5}, "capture_of_a_carrier": {"charge_before": -1, "captures": "hole", "zero_phonon_line_eV": 0.85, "relaxation_energy_eV": 0.06, "mean_phonon_energy_meV": null, "huang_rhys_factor": null, "classical_barrier_to_nonradiative_capture_eV": null, "emission_peak_if_radiative_eV": 0.79, "emission_width_at_300_K_eV": 0.13}}, "structure": {"cell": {"a": 3.171, "c": 12.464}, "sites": [["W", "1a", 0, 0, 0], ["Mo", "1d", "1/3", "2/3", 0.5], ["S", "2g", 0, 0, 0.3751], ["S", "2h", "1/3", "2/3", 0.1253]], "relaxed_in": "r²SCAN+rVV10", "starting_structure": "a calculated one from the Alexandria database"}, "ground_state": {"method": "r²SCAN+rVV10", "program": "our DFT code", "energy_above_hull_meV_per_atom": 0, "magnetic_order": "none"}, "notes_on_the_results": {"notes": ["Aligned by the mean electrostatic potential, HSE06's valence-band top lies 0.25 eV below r²SCAN+rVV10's, and its conduction-band bottom 0.09 eV above r²SCAN+rVV10's, whose gap is 1.02 eV with the supercell's settings. These values leave out spin–orbit coupling, which narrows the ground state's gap by 0.02 eV. Unless it is said below, a deep level stays put while those edges move, so its depth changes by that edge's shift.", "No positive state was found to be stable in the gap (though the crossing (+1/0) lies only 0.04 eV inside the valence band).", "At a charge of −1, with four unpaired electrons and 47% of the atoms' spin on one Co, it has 6 S at 2.25 to 2.49 Å, where W had 6 S at 2.41 Å. At a charge of −2, with five unpaired electrons and 54% of the atoms' spin on one Co, it has 6 S at 2.37 to 2.40 Å, where W had 6 S at 2.41 Å. At a charge of 0, with three unpaired electrons and 47% of the atoms' spin on one Co, it has 6 S at 2.25 to 2.54 Å, where W had 6 S at 2.41 Å, and lies 0.3 Å off the site.", "At a charge of −1 the defect can capture a hole from the valence-band top, which frees 0.85 eV. The atoms then move, by 1.5 amu^½ Å in mass-weighted distance, and give 0.06 eV to phonons, so the emission peaks at 0.79 eV. They relax too little within the cell for the phonons' energy to be told from noise, but by a classical estimate the band is 0.13 eV wide at half its height at 300 K. As it came, that energy is 25 meV, for a Huang–Rhys factor of 2.4, which is only for information. The two states' parabolas cross 2.6 eV up, which is the classical barrier to capture without light. Any error in HSE06's gap passes into these energies. This isn't the light of a transition within Co's own d or f shells, which wasn't calculated. With so little relaxation the barrier can't be told from noise either. In our tests in GaN, this method's emission peaks were 0.15 to 0.9 eV too low.", "Where Co has a partly filled d or f shell, its levels are less sure, since r²SCAN misplaces such a shell. That near the conduction-band bottom, and at so high a charge, (−1/−2) may not lie in the gap at all, given the error of the correction for the cell's size.", "At a charge of −3, where it isn't stable, the last carriers may be the band's own, which only so small a cell holds near the defect. The charge −1 is stable by only 0.11 eV, which is within this method's error, so it may not be stable at all. Only the nearest neighbours are listed, so longer bonds may be left out.", "The remaining notes are on the crystal's structure and ground state.", "The crystal's relaxation began in space group P3m1 with 6 atoms in the primitive cell, and ended within 0.03 Å of the higher symmetry of space group P-6m2.", "At its size, the gap in r²SCAN+rVV10 is typically 20 to 40% too narrow, by our tests, and can be under half the real one."]}, "run_times": {"this_property": ["Our DFT code, r²SCAN single point, 2 runs (6 atoms): 5 s (98 k-points) and 8 s (432 k-points) on 4 vCPUs (AMD EPYC).", "Our DFT code, r²SCAN single point with band energies, 3 runs (6 atoms, 225 k-points): from 5 s (bands at 17 k-points) to 13 s (bands at 179 k-points) on 4 vCPUs (AMD EPYC), summing to 24 s.", "Our DFT code, HSE06 single point with band energies (6 atoms, 225 k-points, bands at 1 k-point): 37 s on 16 vCPUs (AMD EPYC).", "Our DFT code, HSE06 single point (6 atoms, 225 k-points): 27 s on 16 vCPUs (AMD EPYC).", "Our DFT code, r²SCAN DFPT Γ-point phonons, permittivity and Born charges with their ground state (6 atoms, 225 k-points, 4,704-point non-uniform k-mesh for the field's response in a reduced basis): 7.6 min on 16 vCPUs (AMD EPYC).", "pydefect, finite-size charge corrections, 29 runs: 2 to 4 s each on 4 vCPUs (AMD EPYC), summing to 69 s.", "Its runs, timed or not, include those on the perfect crystal, and any on an element, but not those behind its hull of competing phases."]}}